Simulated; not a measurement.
{"material": "amorphous SiO₂/largely crystalline HfO₂ with an oxide layer of 75% Ca and 25% Ra", "family": "dipole layers between amorphous silica and largely crystalline hafnia", "design": {"dopant": "Ca", "codopant": "Ra", "share": 25}, "added_cations_1e14_per_cm2": {"Ca": 5.44, "Ra": 1.81}, "method": "Learned potentials made this structure. NEP89 quenched the two films, and PET-MAD relaxed them, and then, with every mass set to 25 u, melted the middle of the stack at 5000 K, held it at 3200 K for 4.5 ps, cooled it to 1400 K in 9 ps and then to 100 K, and relaxed it. r²SCAN at 500 eV (PAW, Γ point, dipole correction) then relaxed it for up to 12 steps, towards 0.12 eV/Å. Atoms tagged 0 stayed where the potentials put them, and those tagged 2 moved as one body. The undoped stacks' and crystalline oxides' values were calculated beforehand in the DFT code, with the same PAW files. A threshold shift is the vacuum step of a blank, which is the same stack with a layer of HfO₂, less this stack's.", "check_against_measurements": "This method missed its check: for six elements, differences between mean shifts were 0.32 V off, where 0.25 was allowed and predicting no change gives 0.44. That supports a large change's direction, and not its size. The other quantities are unchecked. No measured shift was compared for Ca. No measured shift was compared for Ra.", "limits": "There is no silicon channel, gate metal or fixed charge, and the layer was put at the interface by hand. The potentials have no explicit long-range electrostatics. PET-MAD's energies favour large dipoles more than r²SCAN's do, so it probably exaggerates differences between layers. The slab's free faces can set its gap. The melt's height is fixed by an assumed volume for each oxide, which the added thickness mostly repeats.", "note": "This is one small glass. Its step scatters from glass to glass by 0.6 to 1.2 V, depending on the layer, so only the mean of many is a prediction. A state's shares are as the DFT code divides it among the atoms, and another division would give other shares.", "zero_of_the_shifts": "The blank only adds HfO₂ to HfO₂, which should shift nothing, yet its vacuum step lies 0.26 ± 0.05 V from that of the stack with no layer, for an unknown cause. So the zero of these shifts is unsure by about that much, and those from the blank were mostly more negative than the measured ones.", "threshold_shift_of_all_cells_V": {"mean": -1.107, "standard_error": 0.083, "cells": 127, "mean_from_the_stack_with_no_layer": -0.846}, "r2SCAN": {"vacuum_step_hafnia_less_silica_eV": -0.332, "slab_gap_eV": 3.844, "highest_filled_state_shares": {"O": 0.92, "Si": 0.0, "Hf": 0.02, "Ca": 0.05, "Ra": 0.0}, "lowest_empty_state_shares": {"O": 0.57, "Si": 0.06, "Hf": 0.04, "Ca": 0.26, "Ra": 0.07}, "threshold_shift_V": -0.723, "largest_force_left_eV_per_angstrom": 0.116, "dopants": {"Ca": {"effective_coordination_number": 4.36, "oxygen_bond_angstrom": 2.286, "share_of_its_oxygens_on_Si": 0.53, "share_of_its_oxygens_on_Hf": 0.41}, "Ra": {"effective_coordination_number": 4.94, "oxygen_bond_angstrom": 2.744, "share_of_its_oxygens_on_Si": 0.27, "share_of_its_oxygens_on_Hf": 0.73}}, "Si_O_Si_bridges": 45, "oxygens_on_one_Si": 6, "O_O_bonds": 0}, "structure_from_the_learned_potentials": {"cell_angstrom": [10.5, 10.5, 29.0], "elements": "O Si O O O Si Si Si Si O O Si O O Si O O Si O O O Si O O O O O Si Si Si O O O O O Si O Si O Si O O O Si Si O O O Si Si O O Si O Si O O O O O O Si O O Si O O O O O O Si Hf O O Hf O Hf O Hf O O Hf O Hf O O O O O Hf Hf Hf O O Hf O O O Hf O Hf O Hf O O O O Hf Hf Hf Hf O Hf O O O Hf O O O O O Hf O Hf O O O O Hf O O O O Hf O O O O O Hf O O O O Ca O O O Ca Ra Ca O Ca Ca Ra O Ca O", "tags": "0001011010000111101011011110001101000101110000011001111010000110010101112222112111222211111122212211222211112211122221122121221111122111212222111111111111111111", "positions_angstrom": [[9.705, 2.914, 5.226], [5.353, 4.503, 6.637], [2.316, 9.972, 5.75], [6.429, 3.82, 10.678], [0.91, 6.389, 7.566], [8.978, 6.282, 11.685], [8.617, 1.34, 12.328], [0.956, 6.766, 5.967], [0.528, 8.405, 10.89], [6.154, 0.969, 7.832], [7.594, 1.298, 5.664], [10.492, 2.656, 8.376], [0.578, 3.699, 7.281], [6.441, 9.155, 12.294], [6.31, 3.265, 12.234], [1.366, 7.365, 9.946], [2.438, 10.056, 9.931], [9.18, 1.547, 6.002], [5.491, 10.133, 9.992], [6.654, 5.392, 6.257], [3.57, 3.425, 11.368], [4.049, 1.922, 11.241], [1.204, 1.643, 8.754], [5.417, 1.9, 12.096], [7.825, 0.59, 11.11], [7.604, 8.739, 9.979], [9.355, 4.737, 11.985], [7.882, 5.614, 7.263], [3.874, 9.891, 6.287], [2.011, 6.292, 8.752], [10.11, 7.508, 11.964], [6.268, 6.332, 9.862], [5.508, 2.968, 6.12], [3.195, 5.88, 11.967], [10.183, 0.298, 5.653], [0.75, 9.684, 6.216], [4.953, 0.424, 5.584], [7.601, 7.239, 9.475], [9.308, 1.839, 7.601], [2.602, 4.673, 11.154], [10.438, 9.736, 10.134], [5.828, 4.404, 13.231], [0.666, 5.363, 5.144], [6.073, 1.426, 6.266], [3.725, 6.947, 6.449], [9.153, 5.271, 6.418], [5.13, 4.514, 8.258], [2.302, 4.941, 9.557], [10.274, 3.584, 11.28], [10.303, 4.247, 5.959], [4.221, 5.457, 5.992], [10.04, 3.479, 9.688], [1.083, 0.019, 9.168], [3.08, 0.84, 12.006], [6.318, 4.732, 9.369], [3.804, 10.355, 7.851], [1.211, 4.091, 11.753], [2.442, 7.147, 5.513], [4.506, 8.368, 6.212], [0.769, 9.697, 7.849], [0.193, 8.203, 5.75], [6.792, 9.829, 10.907], [9.08, 0.312, 13.459], [7.91, 7.113, 7.913], [4.909, 0.551, 8.801], [1.362, 9.229, 12.118], [7.689, 4.542, 8.484], [4.216, 1.748, 9.636], [3.37, 6.848, 8.046], [7.705, 2.616, 12.82], [8.868, 6.444, 10.096], [2.831, 9.807, 11.493], [0.915, 6.496, 23.418], [0.907, 2.494, 21.849], [0.915, 5.019, 22.034], [4.413, 1.242, 23.43], [1.02, 0.789, 18.191], [2.612, 10.128, 18.638], [2.664, 5.346, 23.85], [0.93, 2.204, 19.783], [4.044, 8.615, 17.974], [6.22, 1.191, 19.64], [6.162, 3.906, 22.324], [6.165, 0.094, 23.856], [0.911, 1.239, 23.429], [7.911, 10.273, 22.035], [9.641, 1.196, 19.945], [9.794, 5.999, 16.872], [2.653, 8.617, 20.155], [9.871, 10.064, 16.268], [5.973, 4.797, 18.345], [4.448, 2.089, 19.702], [7.913, 6.495, 23.42], [4.41, 7.743, 21.842], [0.913, 10.274, 22.028], [9.879, 4.872, 18.535], [2.662, 2.536, 23.804], [7.908, 2.496, 21.844], [9.747, 3.679, 20.233], [9.858, 7.977, 16.349], [6.165, 7.785, 23.797], [7.912, 1.244, 23.428], [4.414, 10.27, 22.041], [2.663, 3.904, 22.328], [8.332, 7.688, 15.21], [4.046, 0.804, 18.023], [2.668, 0.941, 20.16], [0.947, 8.637, 18.037], [6.163, 9.157, 22.325], [9.662, 9.16, 22.314], [9.665, 10.412, 18.291], [2.667, 4.533, 18.235], [9.705, 9.034, 20.156], [4.414, 6.49, 23.425], [2.657, 7.788, 23.795], [9.655, 2.54, 23.806], [7.909, 7.745, 21.835], [0.74, 7.606, 19.76], [9.441, 6.484, 19.719], [9.664, 5.35, 23.848], [4.412, 5.019, 22.034], [6.469, 6.649, 19.033], [9.663, 7.791, 23.785], [4.588, 7.657, 19.648], [4.41, 2.492, 21.845], [2.662, 9.156, 22.32], [2.639, 3.526, 20.16], [6.006, 5.016, 16.406], [6.162, 8.887, 20.183], [8.419, 8.699, 17.958], [7.923, 7.848, 19.712], [9.664, 0.096, 23.846], [6.163, 5.344, 23.848], [1.317, 5.924, 18.935], [0.84, 3.476, 18.146], [7.892, 2.335, 19.638], [2.658, 0.094, 23.849], [4.099, 5.874, 18.922], [7.912, 5.023, 22.032], [0.915, 7.745, 21.831], [6.16, 2.536, 23.799], [9.661, 3.908, 22.329], [6.131, 3.691, 20.169], [2.702, 5.138, 16.394], [7.718, 6.63, 12.57], [8.19, 1.186, 17.903], [2.824, 7.354, 16.417], [3.773, 8.659, 11.946], [4.061, 7.065, 14.548], [9.992, 2.106, 11.858], [0.52, 10.347, 14.474], [8.042, 5.062, 14.937], [4.349, 4.9, 14.918], [7.973, 4.009, 18.289], [8.284, 8.713, 13.339], [2.28, 7.372, 13.302], [6.207, 10.286, 17.048], [0.943, 8.139, 15.07], [5.279, 7.076, 12.444], [4.43, 3.399, 18.128]]}, "structure_after_r2SCAN": {"cell_angstrom": [10.5, 10.5, 29.0], "elements": "O Si O O O Si Si Si Si O O Si O O Si O O Si O O O Si O O O O O Si Si Si O O O O O Si O Si O Si O O O Si Si O O O Si Si O O Si O Si O O O O O O Si O O Si O O O O O O Si Hf O O Hf O Hf O Hf O O Hf O Hf O O O O O Hf Hf Hf O O Hf O O O Hf O Hf O Hf O O O O Hf Hf Hf Hf O Hf O O O Hf O O O O O Hf O Hf O O O O Hf O O O O Hf O O O O O Hf O O O O Ca O O O Ca Ra Ca O Ca Ca Ra O Ca O", "tags": "0001011010000111101011011110001101000101110000011001111010000110010101112222112111222211111122212211222211112211122221122121221111122111212222111111111111111111", "positions_angstrom": [[9.705, 2.914, 5.226], [5.353, 4.503, 6.637], [2.316, 9.972, 5.75], [6.476, 3.792, 10.675], [0.91, 6.389, 7.566], [9.027, 6.285, 11.7], [8.708, 1.3, 12.296], [0.956, 6.766, 5.967], [0.598, 8.397, 10.906], [6.154, 0.969, 7.832], [7.594, 1.298, 5.664], [10.492, 2.656, 8.376], [0.578, 3.699, 7.281], [6.523, 9.175, 12.311], [6.398, 3.248, 12.247], [1.394, 7.37, 9.921], [2.478, 10.051, 9.914], [9.18, 1.547, 6.002], [5.533, 10.156, 9.992], [6.654, 5.392, 6.257], [3.651, 3.457, 11.336], [4.102, 1.944, 11.239], [1.204, 1.643, 8.754], [5.461, 1.908, 12.106], [7.9, 0.576, 11.073], [7.609, 8.722, 9.971], [9.441, 4.744, 11.996], [7.882, 5.614, 7.263], [3.874, 9.891, 6.287], [2.011, 6.292, 8.752], [10.162, 7.507, 11.948], [6.283, 6.312, 9.868], [5.508, 2.968, 6.12], [3.219, 5.921, 11.883], [10.183, 0.298, 5.653], [0.75, 9.684, 6.216], [4.953, 0.424, 5.584], [7.617, 7.221, 9.484], [9.308, 1.839, 7.601], [2.645, 4.677, 11.125], [10.494, 9.736, 10.164], [5.976, 4.392, 13.251], [0.666, 5.363, 5.144], [6.073, 1.426, 6.266], [3.725, 6.947, 6.449], [9.153, 5.271, 6.418], [5.13, 4.514, 8.258], [2.292, 4.925, 9.53], [10.326, 3.577, 11.27], [10.303, 4.247, 5.959], [4.221, 5.457, 5.992], [10.05, 3.498, 9.677], [1.109, 0.013, 9.176], [3.129, 0.847, 11.974], [6.326, 4.713, 9.378], [3.804, 10.355, 7.851], [1.279, 4.043, 11.732], [2.442, 7.147, 5.513], [4.506, 8.368, 6.212], [0.769, 9.697, 7.849], [0.193, 8.203, 5.75], [6.838, 9.83, 10.911], [9.202, 0.278, 13.423], [7.91, 7.113, 7.913], [4.909, 0.551, 8.801], [1.472, 9.186, 12.11], [7.689, 4.542, 8.484], [4.238, 1.758, 9.627], [3.37, 6.848, 8.046], [7.789, 2.563, 12.802], [8.875, 6.421, 10.111], [2.916, 9.799, 11.471], [1.467, 6.438, 23.513], [1.458, 2.436, 21.945], [1.467, 4.961, 22.129], [4.965, 1.184, 23.526], [1.547, 0.764, 18.304], [3.146, 10.12, 18.758], [3.216, 5.287, 23.946], [1.453, 2.181, 19.878], [4.559, 8.59, 18.071], [6.753, 1.183, 19.703], [6.714, 3.847, 22.419], [6.717, 0.036, 23.952], [1.463, 1.181, 23.525], [8.463, 10.214, 22.131], [10.179, 1.158, 20.067], [10.314, 5.975, 16.924], [3.195, 8.585, 20.261], [10.32, 10.079, 16.351], [6.502, 4.789, 18.446], [4.975, 2.074, 19.784], [8.465, 6.437, 23.516], [4.961, 7.685, 21.938], [1.465, 10.216, 22.124], [10.413, 4.867, 18.604], [3.214, 2.478, 23.9], [8.46, 2.437, 21.94], [10.292, 3.649, 20.309], [10.285, 7.967, 16.432], [6.717, 7.727, 23.893], [8.464, 1.186, 23.524], [4.966, 10.212, 22.137], [3.215, 3.845, 22.424], [8.834, 7.656, 15.228], [4.533, 0.819, 18.116], [3.205, 0.903, 20.288], [1.484, 8.602, 18.114], [6.714, 9.099, 22.421], [10.214, 9.102, 22.41], [10.197, 10.402, 18.395], [3.198, 4.534, 18.363], [10.243, 8.999, 20.251], [4.965, 6.432, 23.521], [3.208, 7.73, 23.891], [10.207, 2.481, 23.902], [8.46, 7.687, 21.931], [1.278, 7.59, 19.854], [9.973, 6.461, 19.788], [10.216, 5.292, 23.943], [4.964, 4.961, 22.13], [7.002, 6.63, 19.142], [10.215, 7.732, 23.881], [5.131, 7.64, 19.739], [4.961, 2.433, 21.94], [3.213, 9.098, 22.416], [3.182, 3.49, 20.25], [6.484, 5.057, 16.515], [6.714, 8.868, 20.262], [8.954, 8.674, 18.054], [8.46, 7.817, 19.815], [10.216, 0.037, 23.941], [6.715, 5.286, 23.944], [1.837, 5.893, 19.069], [1.382, 3.457, 18.23], [8.44, 2.327, 19.718], [3.21, 0.035, 23.944], [4.637, 5.849, 19.06], [8.464, 4.964, 22.128], [1.467, 7.686, 21.927], [6.712, 2.478, 23.895], [10.213, 3.849, 22.425], [6.674, 3.658, 20.257], [3.149, 5.19, 16.534], [7.798, 6.636, 12.618], [8.768, 1.218, 18.008], [3.23, 7.406, 16.494], [3.905, 8.689, 11.921], [4.327, 7.026, 14.505], [10.067, 2.085, 11.814], [0.702, 10.338, 14.451], [8.513, 4.978, 15.043], [4.782, 4.932, 15.1], [8.506, 4.016, 18.358], [8.337, 8.691, 13.429], [2.5, 7.384, 13.368], [6.727, 10.25, 17.29], [1.356, 8.193, 15.136], [5.395, 7.019, 12.424], [4.955, 3.403, 18.214]]}, "run_times": ["melt and quench of 2 cells with the learned potential PET-MAD, 64 runs (160 atoms): 3,443 to 6,582 s each on 4 vCPUs (AMD EPYC, Intel Xeon).", "r²SCAN relaxation, 127 runs (160 atoms): 231 to 2,718 s each on 16 vCPUs (AMD EPYC, Intel Xeon).", "HSE06 single point, 4 runs (160 atoms): 812 to 946 s each on 16 vCPUs (Intel Xeon)."]}